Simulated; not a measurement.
{"formula": "Be", "space_group": "P6_3/mmc", "property": "the optical frequencies, with the atoms that move in each", "method": {"name": "lattice dynamics at Γ, starting from the crystal as relaxed in B3LYP", "program": "our DFT code", "run_in": "B3LYP", "as_run": ["Our DFT code calculated the vibrations at Γ from displacements in B3LYP, for the relaxed crystal. No second code here has checked a metal's vibrations in a hybrid."], "in_general": "The harmonic frequencies at the zone centre of the primitive cell are calculated in the ground state's own method and magnetic order, for a metal or an insulator. They leave out the longitudinal shift, anharmonicity and the rest of the zone, so they can't show that a crystal is stable. Against 15 or more crystals' measurements, r²SCAN's and HSE06's highest frequency was typically 2 or 3% off, more if soft. Our DFT code gives the force constants, or VASP the forces on displaced atoms, from which our own scripts take them. The scripts impose the crystal's symmetry and the acoustic sum rule, and find the modes."}, "notes": ["Our DFT code calculated the vibrations at Γ from displacements in B3LYP, for the relaxed crystal. No second code here has checked a metal's vibrations in a hybrid."], "values": {"lowest_optical_vibration_at_Γ_in_cm⁻¹": 482, "highest_vibration_at_Γ_without_the_longitudinal_shift_in_cm⁻¹": 679}, "structure": {"cell": {"a": 2.265, "c": 3.533}, "sites": [["Be", "2c", "1/3", "2/3", 0.25]], "relaxed_in": "B3LYP", "starting_structure": "a measured one from the Crystallography Open Database"}, "notes_on_the_results": {"notes": ["Optical vibrations at Γ in cm⁻¹: 482 (×2), 679.", "The root mean square of all the frequencies at Γ, with the three acoustic ones as zero, is 393 cm⁻¹."]}, "run_times": {"this_calculation": ["Our DFT code, B3LYP finite-difference Γ-point phonons with their ground state (2 atoms, 15,979 k-points): 2.5 min on 32 vCPUs (AMD EPYC).", "Our DFT code, r²SCAN single point with band energies (2 atoms, 3,179 k-points, bands at 874 k-points): 2 s on 4 vCPUs (AMD EPYC).", "Together these used 80 vCPU-minutes."]}}